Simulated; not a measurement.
{"film": "amorphous In–W oxide (In:W = 5:1)", "defect": "one added H", "series": "Added H atoms in amorphous In–W oxide (In:W = 5:1), from site to site", "method": "Plane-wave PAW DFT in our DFT code, at the one k-point (¼, ¼, ¼) and at the film's own fixed lattice. r²SCAN found the structures, with the middle of a smooth cutoff at 330 eV in the searches and then at 540 eV. HSE06, DD-PBE0 and HISS are single points at those structures, at 510 eV. DD-PBE0 has 1/ε∞ = 0.258 of exact exchange, by the film's calculated ε∞, and HISS is a double range-separated hybrid. An even number of electrons was relaxed without spin, and then tested for a lower magnetic state in r²SCAN, but in the hybrids' single points only at saddles with a narrow gap, and where W has about a fifth or more of r²SCAN's highest filled level. \"HSE06, relaxed\" is no single point, but has each structure converged again in HSE06. At each charge DFT relaxed starting structures about the site, and for a full shell that stayed there a learned potential proposed more. The lowest form at the site was taken, which needn't be the lowest in the cell. Where hops were searched, it then settled, step by step, into any lower minimum that it reaches with its electrons kept, either over less than 0.2 eV or, if that minimum is no hop away, by a way no higher than its lowest hop. Values are for the settled form unless they say otherwise. No search was made for single electrons on one or two W ions, which r²SCAN may not hold. H was searched throughout one sphere, of radius 3.5 Å about an O, so its forms lie at different places. At +1 it's a hydroxyl. At −1 it was searched as H⁻ on metal, and separately as a hydroxyl beside two electrons that metals trap within 4.2 Å of the H, and a level takes the lower of those in each method unless it says otherwise. That second search mostly began by drawing two metals together as the O between them made way, or by making room for a lone pair on any Sn, Sb or Ge. It had no learned potential, hops or settling, so how fast its form arises is unknown, and charge 0 wasn't started from it. A formation energy has the Fermi level at the conduction edge, counts O from ½O₂ and H from ½H₂ at rest, and has Kumagai and Oba's correction for a charge's images. A level (q/q′) is the Fermi level at which those charges tie. Levels are counted from the same method's conduction edge in the perfect cell, with its atoms at rest, so a negative one is in the gap and a positive one in the band. That edge is at Γ, from a 2×2×2 mesh. Electrons that spread over more than a quarter of the atoms are the band's, and give no value. Atoms' shares and charges, lengths and harmonic wavenumbers are r²SCAN's. A free energy adds the ideal gas and three modes for each atom that comes or goes, and no other change in the film's vibrations or edges. To see whether the glass itself had relaxed, each full shell's form was undone, with any missing O put back in the best of up to 25 holes. A form one hop away wasn't, and may include such a gain. It's the end of one of the lowest few hops, and others may end lower. A metal counts as bonded to O and to H within 2.65 and 2.45 Å for In and 2.55 and 2.25 Å for W. A bond to O is broken or made if it passes that by 0.15 Å on both sides. Coordinates are in Å from the O, the vacant site, the H or the middle of two H.", "film's_making": "The film is modelled by 6 cubic and periodic cells of 165 atoms, with no surface and no hydrogen of their own. They're fully oxidised (In at +3, W at +6), so no cation dopes them, and they have no carriers. A learned potential cooled each from a melt, at 30 K/ps from 1,900 to 700 K, at no pressure. Its cations began mixed at random, and cells so small can't show whether they would separate. r²SCAN relaxed the cells to zero pressure, though a cube keeps a shear stress, mostly of 1 to 2 GPa, and aged them: it put a vacancy (neutral, and +2) or a proton at each O, or a hydride beside each metal atom, relaxed, undid that and relaxed again, and kept forms that were over 0.04 eV lower with no O–O or metal–metal bond. A wider search can still find lower ones. A sputtered or ALD film isn't made so, and its structure may differ.", "known_errors": "A random sample of defects was repeated, across some tens of amorphous oxides of In or Sn with various other cations. At the same structures, 34 r²SCAN levels differed in VASP by 0.03 eV, and 70 formation energies by 0.05 (root mean squares; 2 and 4% of the gap). From each method's conduction edge, 136 levels lay on average 0.53 eV higher in r²SCAN than in the RPA with G₀W₀'s edge, and 0.38 higher in HSE06 (20 and 14% of G₀W₀'s gap). DD-PBE0's and HISS's differed from the RPA's by 2 and 4% of it (root mean squares), though their gaps are 19 and 23% wider. None of those was a one-electron level, or that of a hydroxyl's own search. At 16 sites in ten oxides with other cations than In, Ga and Zn, about 50% more starts were added to r²SCAN's search for a hydroxyl at −1. Fourteen kept their energy within 0.05 eV. One came out 0.09 eV higher, and one 0.74 lower, which lowers its level by about a third of r²SCAN's gap. The following tests are of the same methods in amorphous In–Ga–Zn oxides. At 34 sites r²SCAN's search was repeated with twice the effort and another seed. Of their 60 forms, 49 kept their energy within 0.05 eV. Seven came out lower, by up to 0.4 eV (about 30% of r²SCAN's gap), and four higher, by up to 0.75. Forms in five compositions were relaxed again in cells eight times as large, in r²SCAN at the lower cutoff and with no new search. Some bare vacancies then gave their electrons to the band, and fell by 0.4 to 1.5 eV (30% of r²SCAN's gap or more), so the small cell can hold forms that a film wouldn't. They were all three neutral ones whose filled level lay within 0.3 eV of the conduction edge, three of 13 from there to 0.7, and seven of nine at +1 within 0.6, but none of 13 deeper forms. With electrons kept at the defect, 39 levels moved by 0.05 eV (root mean square; 4% of that gap), and 81 formation energies by 0.06, but 20 others, in which more than five atoms move over 0.5 Å, by 0.18 (15%). Those tests were made before the hydroxyl was searched at −1. With about twice the starts its energy stayed within 0.05 eV at 17 of 24 sites, fell at six, by up to 0.3 eV (about 25% of r²SCAN's gap), and rose at one, by 0.4. A site then also starts from the whole cell's other minima, which lowered about one in eight, by a median of 0.3 eV and up to 1.2. Others may be missed by as much. In cells eight times as large, 20 forms with two electrons trapped beside one H were relaxed again too. Five of the nine whose filled level lay over r²SCAN's conduction edge or within 0.3 eV of it gave them to the band, but none of 11 deeper ones. With their electrons kept, their levels moved by 0.05 eV (root mean square; 3% of r²SCAN's gap). With the hydroxyl, 13 r²SCAN levels differed in VASP by 0.02 eV (2% of the gap), and 11 lay on average 0.57 eV over the RPA's, HSE06's 0.36 over, DD-PBE0's 0.04 under and HISS's 0.06 over (19, 12, 1 and 2% of G₀W₀'s gap). The correction for images puts its whole charge at the H, which by a model of two point charges lowers its level by about 0.02 eV.", "lab_check": "Nothing that this method gives for defects in this film has been checked against measurements. Against six measured amorphous oxides with Sn or Mg, HSE06's gaps were on average 31% too narrow, and HISS's and DD-PBE0's 12 and 15% off (root mean squares). What follows is of the same method in oxides of In, Ga and Zn alone. We found no measured thermodynamic level or formation energy of this defect in an amorphous film, so those and their trends with composition are unchecked. r²SCAN and HSE06 make H a shallow donor in crystalline ZnO, In₂O₃ and β-Ga₂O₃, as H or muonium is observed to be, while DD-PBE0 and HISS put its (+1/−1) level 0.3 eV under β-Ga₂O₃'s conduction edge. In dense amorphous InGaZnO₄ each method makes the lowest H⁺ stabler than the lowest H⁻ up to the conduction edge, in all eight cells, and in HSE06 no neutral atom was stable at any of 58 sites, as measured carriers and muons imply. A hydroxyl beside two trapped electrons, which was searched after that check, is stabler than the cell's lowest H⁺ at the edge in one of them in DD-PBE0 and HISS, and in none in r²SCAN or HSE06. With no bar set, H⁻'s filled level there (at the 50 or so sites where it stood out from the valence band) was on average 27% shallower in HSE06 than a measured state that grows with H but may be OH's, and 3 to 6% deeper in HISS and DD-PBE0. Five of hydrogen's harmonic wavenumbers in crystalline ZnO and In₂O₃ were 5.3% from measured ones in r²SCAN (root mean square, with the stretches' anharmonicity taken out), which just misses our bar of 5%. HSE06's gap of amorphous InGaZnO₄ is 21% under measured ones, and DD-PBE0's and HISS's are 8 to 9% over.", "cell": {"atoms": "In50 W10 O105", "side_Å": 13.28, "film's_density_g/cm³": 6.73}, "site": "cell 2, site 163, an O that was chosen at random, apart from its cell's others", "cell's_gap_eV": {"r²SCAN": 1.9, "HSE06": 2.92, "DD-PBE0": 3.71, "HISS": 3.85, "HSE06, relaxed": 2.99}, "calculated_static_permittivity_in_the_correction": 15.1, "charges": [{"charge": "+1", "starting_structures": "51, of which 17 went to another place or bonding", "hydrogen_is": "a hydroxyl", "hydrogen": [{"nearest_O_Å": 0.973, "next_O_Å": 2.29, "between_those_O_Å": 2.98, "nearest_O's_metals": "In at 2.17 Å (5 O), In at 2.27 Å (5 O)", "Bader_charge_e": 0.59}], "from_the_chosen_site_Å": 3.87, "film's_change": {"furthest_move": "In by 0.92 Å", "move_over_0.5_Å": "2 In and 2 O", "bonds_broken": "3 In–O"}, "atoms_within_3.5_Å_xyz": "H 0.00 0.00 0.00; O 0.32 0.28 -0.87; O 0.96 -1.54 1.40; O 0.73 1.47 1.73; In -1.49 1.00 -1.81; In 1.91 1.70 -0.09; In 1.24 -2.53 -0.46; O -2.75 -0.26 -0.79; O -1.55 -2.30 1.21; O -0.54 -2.57 -1.63; In 1.98 0.12 2.70; O 0.70 3.20 -0.79; In -2.43 -2.30 -0.66", "H's_wavenumbers_cm⁻¹": [3632, 959, 650], "formation_energy_eV": {"r²SCAN": -0.48, "HSE06": -0.49, "DD-PBE0": -0.14, "HISS": -0.34, "HSE06, relaxed": -0.45}, "of_which_the_images'_correction_in_r²SCAN_eV": 0.08, "a_lower_form_one_hop_away": {"hop": "the proton moves to another O", "barrier_in_r²SCAN_eV": 0.45, "formation_energy_eV": {"r²SCAN": -0.58, "HSE06": -0.5, "DD-PBE0": -0.16, "HISS": -0.25, "HSE06, relaxed": -0.47}}, "to_add_for_a_free_energy_eV": {"for its H, against 0.05 bar of H₂": {"100 °C": 0.44}}}, {"charge": "0", "searched_without": "any start from the hydroxyl beside trapped electrons, which with one electron may be a form too, and the lowest", "starting_structures": "2, of which 2 gave electrons to the conduction band", "no_form": "r²SCAN found none here, and the hybrids weren't tried."}, {"charge": "−1", "searched_as": "H⁻ on metal", "starting_structures": "45, of which 6 went to another place or bonding and 9 gave electrons to the conduction band", "hydrogen_is": "H on metal", "hydrogen": [{"nearest_O_Å": 2.391, "its_metals": "In at 1.80 Å (5 O), In at 2.09 Å (5 O)", "Bader_charge_e": -0.46}], "from_the_chosen_site_Å": 0.94, "film's_change": {"furthest_move": "O by 1.79 Å", "move_over_0.5_Å": "10 O, 2 In and 1 W", "bonds_broken": "4 In–O", "bonds_made": "4 In–O and 2 W–O"}, "atoms_within_3.5_Å_xyz": "H 0.00 0.00 0.00; In 1.10 1.27 -0.66; In -1.22 -0.57 1.60; O -1.75 -1.62 -0.20; O -1.83 1.35 1.02; O 2.55 -0.22 0.03; In -2.12 -0.13 -1.66; O 0.51 -1.58 2.13; O -0.85 1.42 -2.24; In 1.97 -2.07 0.74; O 0.87 2.88 0.61; O -0.70 -1.40 -2.80; O 1.91 0.66 -2.53", "H's_wavenumbers_cm⁻¹": [1657, 753, 575], "highest_filled_Kohn–Sham_level_with_over_8%_on_H,_where_near_or_over_the_valence_edge_eV": {"r²SCAN": -1.52, "HSE06": -2.35, "DD-PBE0": -3.12, "HISS": -3.1, "HSE06, relaxed": -2.48}, "formation_energy_eV": {"r²SCAN": 1.1, "HSE06": 0.98, "DD-PBE0": 0.63, "HISS": 0.72, "HSE06, relaxed": 0.93}, "of_which_the_images'_correction_in_r²SCAN_eV": 0.06}, {"charge": "−1", "searched_as": "a hydroxyl beside two trapped electrons", "starting_structures": "87, of which 19 went to another place or bonding, 37 gave electrons to the conduction band and 8 trapped their charge elsewhere in the film", "hydrogen_is": "a hydroxyl", "hydrogen": [{"nearest_O_Å": 0.965, "next_O_Å": 2.29, "between_those_O_Å": 2.69, "nearest_O's_metals": "In at 2.19 Å (6 O), In at 2.23 Å (6 O), In at 2.30 Å (6 O)", "Bader_charge_e": 0.59}], "trapped_electrons": {"of_the_highest_filled_level": "In with 4 O has 20% (and gains 0.67 e), In with 3 O has 17% (and gains 0.54 e)", "closest_of_those_metals": "In–In at 2.83 Å, against 3.73 in the perfect film"}, "from_the_chosen_site_Å": 3.21, "film's_change": {"furthest_move": "O by 2.90 Å", "move_over_0.5_Å": "2 O and 1 In", "bonds_broken": "6 In–O", "bonds_made": "3 In–O"}, "atoms_within_3.5_Å_xyz": "H 0.00 0.00 0.00; O -0.80 0.09 -0.53; O -0.06 1.85 1.36; O -0.27 -2.58 -0.04; In -1.61 2.15 -0.28; In -2.06 -1.70 -0.63; O -0.07 2.28 -1.73; In -0.58 0.58 -2.77; O -2.52 -0.97 1.34; In -1.56 0.74 2.56; In 1.18 -2.65 -1.49; O -1.40 -1.52 -2.66; O -0.26 -0.64 3.31", "H's_wavenumbers_cm⁻¹": [3760, 745, 705], "trapped_electrons'_Kohn–Sham_level_eV": {"r²SCAN": -1.23, "HSE06": -1.85, "DD-PBE0": -2.59, "HISS": -2.38, "HSE06, relaxed": -1.92}, "formation_energy_eV": {"r²SCAN": 0.46, "HSE06": 0.07, "DD-PBE0": -0.29, "HISS": -0.4, "HSE06, relaxed": 0.05}, "of_which_the_images'_correction_in_r²SCAN_eV": 0.02, "to_add_for_a_free_energy_eV": {"for its H, against 0.05 bar of H₂": {"100 °C": 0.44}}, "relaxed_at_+1,_in_r²SCAN_at_the_lower_cutoff": {"over_the_form_given_at_+1_eV": 1.45, "film's_furthest_atom_from_its_first_place_Å": 2.86}}], "level_(+1/−1)_from_the_conduction_edge_eV": {"r²SCAN": 0.47, "HSE06": 0.28, "DD-PBE0": -0.07, "HISS": -0.03, "HSE06, relaxed": 0.25}, "that_level_with_each_form_at_−1_eV": {"searched as H⁻ on metal": {"r²SCAN": 0.79, "HSE06": 0.74, "DD-PBE0": 0.39, "HISS": 0.53, "HSE06, relaxed": 0.69}, "searched as a hydroxyl beside two trapped electrons": {"r²SCAN": 0.47, "HSE06": 0.28, "DD-PBE0": -0.07, "HISS": -0.03, "HSE06, relaxed": 0.25}}, "that_level_with_the_lower_forms_one_hop_away_eV": {"r²SCAN": 0.52, "HSE06": 0.29, "DD-PBE0": -0.07, "HISS": -0.08, "HSE06, relaxed": 0.26}, "stable_charge_at_the_conduction_edge,_before_any_hop": {"r²SCAN": "+1", "HSE06": "+1", "DD-PBE0": "−1", "HISS": "−1", "HSE06, relaxed": "+1"}, "those_methods_agree_on_it": false, "repeats": [{"method": "r²SCAN in VASP 6.6.1, with its usual PAW potentials (In_d, W_sv, O and H), at 600 eV and at the same k-point and structures. Where a filled level lies within 0.5 eV of the conduction edge, the lower of a singlet and a triplet is taken. A charged cell's PBEsol start warns of BRMIX, as it begins from neutral atoms. The gases, the alignment, the gap and the edge are VASP's own, the last two from a run at Γ alone.", "cell's_gap_eV": 1.88, "formation_energy_by_charge,_with_the_first_form_at_−1_eV": {"+1": -0.43, "−1": 1.07}, "level_(+1/−1)_with_the_first_form_at_−1,_from_the_conduction_edge_eV": 0.75}], "notes": ["At charge +1, it settled outside the places or the bonding that were searched, and the values are for where it went.", "In the first form at −1, the film doesn't go back once the defect is undone, but in r²SCAN stays 0.34 eV over where it began.", "In the second form at −1, the film doesn't go back once the defect is undone, but in r²SCAN stays 2.40 eV over where it began."], "note_on_the_runs": "A run of rough relaxations has up to four, with the time of all and the steps of the longest.", "run_times": ["rough r²SCAN relaxations of a search, in our DFT code, 58 runs (165 to 166 atoms): 117 to 2,964 s each on 4 vCPUs (AMD EPYC, Intel Xeon).", "relaxations with a learned potential, and not DFT, 2 runs (166 atoms): 7 to 8 s each on one shared H100.", "r²SCAN relaxation and single point, in our DFT code, 6 runs (165 to 166 atoms): 323 to 833 s each on 8 vCPUs (AMD EPYC, Intel Xeon).", "single points in HSE06, DD-PBE0, HISS, with the search for lower states, in our DFT code, 4 runs (165 to 166 atoms): 47 to 64 s each on one H100.", "HSE06 relaxation and single point, in our DFT code, 4 runs (165 to 166 atoms): 25 to 41 s each on one H100.", "r²SCAN force constants by finite differences, in our DFT code, 3 runs (166 atoms): 262 to 827 s each on 8 vCPUs (AMD EPYC, Intel Xeon).", "the molecule H₂ in each method, in our DFT code (2 atoms): 44 s on one H200.", "single points in r²SCAN, HSE06, DD-PBE0, HISS, with the search for lower states, in our DFT code (165 atoms): 144 s on one H100.", "single points in HSE06, with the search for lower states, in our DFT code (165 atoms): 43 s on one H100."]}